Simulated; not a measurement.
{"series": "recombinative desorption, as the site changes (reaction: H* + Cl* → HCl(g); crystal: Si; face: (001)-2×1; cover of the other sites: H; site's atoms: Si and Ge)", "what_changes": "the site", "about": "These values are gathered from the members' own records, and the series may have further members that aren't given here. A pair of members is compared in the methods that have both. The methods disagree on it if two put it in opposite orders, each by more than any stated margin, and it's otherwise too close to tell if one is within that margin. Signs are counted likewise. A percentage is null where the mean size is within the margin. Agreement between methods doesn't show that they're right.", "quantities": [{"quantity": "the largest rise on the whole way from the reactants to the products, any desorption included, in eV", "methods_and_checks": ["Plane-wave PAW DFT on slabs in the DFT code, with no zero-point terms. A learned potential proposed the structures, r²SCAN+rVV10 converged them, and any other method is a single point on those. This sort of step missed our check against measurements. Against 6 measured barriers to the desorption of H₂ from Si, Ge and diamond, and of HCl and HBr from Ge, with zero-point terms added and the lowest of our mechanisms for each, r²SCAN+rVV10 was off by 0.33 eV on average (15% of their mean size), and too high in 4. On the same structures the error was 0.34 eV (15%) in HSE06-D3(BJ), 0.43 eV (19%) in rev-vdW-DF2, 0.49 eV (21%) in RPBE. Of 8 differences over 0.3 eV between those cases, r²SCAN+rVV10 had the right sign in 8, and was off by 0.63 eV (39%) on average. Most of the references rest on desorption peaks with an assumed prefactor, and are uncertain by about 15%. The largest misses, on diamond, are each for one mechanism. RPBE has no dispersion term, so can put a state that dispersion binds, as it does a large adsorbed molecule, far too high. The methods' agreement is therefore also counted without it. A value “on a cluster” is a hybrid's on the slab, corrected to the named method on a cluster that is cut from it, and so isn't independent of that hybrid's."], "members": [{"member": "at neighbouring atoms of two dimers in one row (Si–H and Ge–Cl)", "note": "Its own record lists a doubt.", "r²SCAN+rVV10": 2.68, "CCSD(T) on a cluster": 2.73, "HSE06-D3(BJ)": 2.7, "rev-vdW-DF2": 2.59, "RPBE": 2.37, "ωB97M-V on a cluster": 2.75}, {"member": "at the two atoms of one dimer (Si–H and Ge–Cl)", "note": "No saddle was found.", "r²SCAN+rVV10": 2.51, "CCSD(T) on a cluster": 2.46, "HSE06-D3(BJ)": 2.48, "rev-vdW-DF2": 2.23, "RPBE": 1.91, "ωB97M-V on a cluster": 2.55}], "agreement": {"margin": 0.03, "all methods but CCSD(T) on a cluster and RPBE and ωB97M-V on a cluster": {"on_each_member's_sign": {"agree": 2, "disagree": 0}, "on_each_pair's_order": {"agree": 1, "disagree": 0}}, "all methods": {"on_each_member's_sign": {"agree": 2, "disagree": 0}, "on_each_pair's_order": {"agree": 1, "disagree": 0}}, "HSE06-D3(BJ) against r²SCAN+rVV10": {"on_each_member's_sign": {"agree": 2, "disagree": 0}, "on_each_pair's_order": {"agree": 1, "disagree": 0}, "mean_difference": -0.005, "mean_absolute_difference_as_percent_of_the_mean_size": 1.0, "mean_absolute_difference_in_changes_between_members_as_percent_of_their_mean_size": 29.4}, "rev-vdW-DF2 against r²SCAN+rVV10": {"on_each_member's_sign": {"agree": 2, "disagree": 0}, "on_each_pair's_order": {"agree": 1, "disagree": 0}, "mean_difference": -0.185, "mean_absolute_difference_as_percent_of_the_mean_size": 7.1, "mean_absolute_difference_in_changes_between_members_as_percent_of_their_mean_size": 111.8}, "CCSD(T) on a cluster against r²SCAN+rVV10": {"on_each_member's_sign": {"agree": 2, "disagree": 0}, "on_each_pair's_order": {"agree": 1, "disagree": 0}, "mean_difference": 0.0, "mean_absolute_difference_as_percent_of_the_mean_size": 1.9, "mean_absolute_difference_in_changes_between_members_as_percent_of_their_mean_size": 58.8}, "RPBE against r²SCAN+rVV10": {"on_each_member's_sign": {"agree": 2, "disagree": 0}, "on_each_pair's_order": {"agree": 1, "disagree": 0}, "mean_difference": -0.455, "mean_absolute_difference_as_percent_of_the_mean_size": 17.5, "mean_absolute_difference_in_changes_between_members_as_percent_of_their_mean_size": 170.6}, "ωB97M-V on a cluster against r²SCAN+rVV10": {"on_each_member's_sign": {"agree": 2, "disagree": 0}, "on_each_pair's_order": {"agree": 1, "disagree": 0}, "mean_difference": 0.055, "mean_absolute_difference_as_percent_of_the_mean_size": 2.1, "mean_absolute_difference_in_changes_between_members_as_percent_of_their_mean_size": 17.6}}}, {"quantity": "the reaction energy, in eV", "methods_and_checks": ["Plane-wave PAW DFT on slabs in the DFT code, with no zero-point terms. A learned potential proposed the structures, r²SCAN+rVV10 converged them, and any other method is a single point on those. This sort of step missed our check against measurements. Against 6 measured barriers to the desorption of H₂ from Si, Ge and diamond, and of HCl and HBr from Ge, with zero-point terms added and the lowest of our mechanisms for each, r²SCAN+rVV10 was off by 0.33 eV on average (15% of their mean size), and too high in 4. On the same structures the error was 0.34 eV (15%) in HSE06-D3(BJ), 0.43 eV (19%) in rev-vdW-DF2, 0.49 eV (21%) in RPBE. Of 8 differences over 0.3 eV between those cases, r²SCAN+rVV10 had the right sign in 8, and was off by 0.63 eV (39%) on average. Most of the references rest on desorption peaks with an assumed prefactor, and are uncertain by about 15%. The largest misses, on diamond, are each for one mechanism. RPBE has no dispersion term, so can put a state that dispersion binds, as it does a large adsorbed molecule, far too high. The methods' agreement is therefore also counted without it. A value “on a cluster” is a hybrid's on the slab, corrected to the named method on a cluster that is cut from it, and so isn't independent of that hybrid's."], "members": [{"member": "at neighbouring atoms of two dimers in one row (Si–H and Ge–Cl)", "note": "Its own record lists a doubt.", "r²SCAN+rVV10": 2.68, "HSE06-D3(BJ)": 2.7, "rev-vdW-DF2": 2.59, "RPBE": 2.26}, {"member": "at the two atoms of one dimer (Si–H and Ge–Cl)", "r²SCAN+rVV10": 2.51, "CCSD(T) on a cluster": 2.46, "HSE06-D3(BJ)": 2.48, "rev-vdW-DF2": 2.23, "RPBE": 1.91, "ωB97M-V on a cluster": 2.55}], "agreement": {"margin": 0.03, "all methods but RPBE and CCSD(T) on a cluster and ωB97M-V on a cluster": {"on_each_member's_sign": {"agree": 2, "disagree": 0}, "on_each_pair's_order": {"agree": 1, "disagree": 0}}, "all methods": {"on_each_member's_sign": {"agree": 2, "disagree": 0}, "on_each_pair's_order": {"agree": 1, "disagree": 0}}, "HSE06-D3(BJ) against r²SCAN+rVV10": {"on_each_member's_sign": {"agree": 2, "disagree": 0}, "on_each_pair's_order": {"agree": 1, "disagree": 0}, "mean_difference": -0.005, "mean_absolute_difference_as_percent_of_the_mean_size": 1.0, "mean_absolute_difference_in_changes_between_members_as_percent_of_their_mean_size": 29.4}, "rev-vdW-DF2 against r²SCAN+rVV10": {"on_each_member's_sign": {"agree": 2, "disagree": 0}, "on_each_pair's_order": {"agree": 1, "disagree": 0}, "mean_difference": -0.185, "mean_absolute_difference_as_percent_of_the_mean_size": 7.1, "mean_absolute_difference_in_changes_between_members_as_percent_of_their_mean_size": 111.8}, "RPBE against r²SCAN+rVV10": {"on_each_member's_sign": {"agree": 2, "disagree": 0}, "on_each_pair's_order": {"agree": 1, "disagree": 0}, "mean_difference": -0.51, "mean_absolute_difference_as_percent_of_the_mean_size": 19.7, "mean_absolute_difference_in_changes_between_members_as_percent_of_their_mean_size": 105.9}}}]}